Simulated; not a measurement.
{"formula": "RbCa(CO3)F", "space_group": "P-6m2", "property": "relaxed structure and formation energy", "method": {"name": "r²SCAN", "program": "dft", "known_error": "On oxides and halides in our tests, it missed measured formation enthalpies by 0.07 eV per atom and volumes by 1% on average. Its competing phases and elements may have used any of our builds. Put on one zero, their energies agreed within 0.13 meV per atom in nine of ten, but about one magnetic run in fifty ended in another state."}, "notes": ["A learned potential took the relaxation's first steps, and DFT finished it. No distortion of lower symmetry was looked for, except any that an order of spins or orbitals brings, so the crystal may be unstable against one.", "The hull is built from a list of measured and predicted phases of these elements, in the same method. Most of those were relaxed by a learned potential and then loosely by DFT, which in a few left the potential's cell as it was.", "The formation energy is relative to bcc Rb, fcc Ca, graphite, O₂ molecules and F₂ molecules.", "The gap in r²SCAN is typically 20 to 30% too narrow, by our tests."], "values": {"formation_energy_eV_per_atom": -2.598, "energy_above_hull_meV_per_atom": 22, "cohesive_energy_eV_per_atom": 5.43, "band_gap_eV": 4.97, "gap_is_direct": true, "least_direct_gap_eV": 4.97, "density_g_per_cm3": 3.24, "volume_Å3_per_atom": 14.95, "magnetic_order": "none", "dimensions_of_bonding": 3, "is_polar": false, "nearest_neighbours_Å": {"C–O": 1.28, "Ca–F": 2.29, "Rb–O": 2.84}, "neighbours": {"Rb": "6 O at 2.84 Å and 3 F at 2.97 Å", "Ca": "2 F at 2.29 Å (180° apart) and 6 O at 2.58 Å [CaF₂O₆ hexagonal bipyramid]", "C": "3 O at 1.28 Å", "O": "1 C at 1.28 Å, 2 Ca at 2.58 Å and 2 Rb at 2.84 Å", "F": "2 Ca at 2.29 Å (180° apart) and 3 Rb at 2.97 Å"}, "shortest_distances_of_other_pairs_Å": {"Rb–Ca": 3.75}, "lowest_mixture_of_other_formulas": [{"formula": "Rb2Ca(CO3)2", "space_group": "R-3m", "share_of_atoms": 0.786, "formation_energy_eV_per_atom": -2.157, "structure_is_from": "OQMD"}, {"formula": "CaF2", "space_group": "Fm-3m", "share_of_atoms": 0.214, "formation_energy_eV_per_atom": -4.245, "structure_is_from": "the Materials Project"}], "energy_above_that_mixture_meV_per_atom": 7}, "measured": ["Measured on RbCaCO3F (P-62m): volume 15.51 Å³/atom (293 K, diffraction)."], "structure": {"cell": {"a": 5.136, "c": 4.582}, "sites": [["Rb", "1a", 0, 0, 0], ["Ca", "1d", "1/3", "2/3", 0.5], ["C", "1f", "2/3", "1/3", 0.5], ["O", "3k", 0.811, 0.189, 0.5], ["F", "1c", "1/3", "2/3", 0]], "relaxed_in": "r²SCAN", "before_relaxation": {"source": "a calculated one from the Alexandria database", "space_group": "P-6m2", "cell": {"a": 5.22, "c": 4.623}, "sites": [["Rb", "1a", 0, 0, 0], ["Ca", "1d", "1/3", "2/3", 0.5], ["C", "1f", "2/3", "1/3", 0.5], ["O", "3k", 0.8102, 0.1898, 0.5], ["F", "1c", "1/3", "2/3", 0]]}}, "notes_on_the_results": {"notes": ["Through its 6 O and 2 F, Ca shares edges with 3 C, and corners with 8 Ca. Through its 3 O, C shares edges with 3 Ca. That count leaves out Rb.", "The crystal lies 22 meV per atom above another structure of this formula, a measured one (COD 4107200) in space group P-62m. That structure has a formation energy of −2.620 eV per atom and 15.4 Å³ per atom, and is listed with 21 atoms in its primitive cell. On its own mesh of k-points, that structure's gap is 5.0 eV in r²SCAN.", "No moments survive from a start with parallel spins.", "The band gap is direct, at Γ. The valence bands are as high at A, to within 0.01 eV."]}, "run_times": {"relaxation_and_ground_state": ["The learned potential PET-MAD, first guess at the structure, which DFT may not use (7 atoms): 20 s on 4 vCPUs (AMD EPYC).", "r²SCAN single point, 2 runs (7 atoms): 8 s (5×5×5 k-mesh, spin-polarised) and 9 s (8×8×8 k-mesh) on 4 vCPUs (Intel Xeon).", "r²SCAN relaxation (7 atoms, 5×5×5 k-mesh, 4 steps): 9 s on 4 vCPUs (Intel Xeon).", "r²SCAN single point with band energies, 2 runs (7 atoms, 5×5×5 k-mesh): 7 s (bands at 12 k-points) and 11 s (bands at 68 k-points) on 4 vCPUs (Intel Xeon).", "Together these used 4.3 vCPU-minutes."]}}